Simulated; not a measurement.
{"formula": "K3Ag3Ta2Se8", "space_group": "C2/c", "property": "band gap under pressure", "method": {"name": "r²SCAN+rVV10, from cells of slightly less and more volume with the shape and atoms relaxed, at 0 K", "program": "dft", "known_error": "In our tests of r²SCAN on nine mostly stiff crystals without moments, the gap's dE/d ln V was on average 1.0 eV from the measured one and its dE/dP 7 meV per GPa, though a soft crystal's error per GPa can be many times that."}, "notes": ["The slopes leave out spin–orbit coupling, which can change them.", "The remaining notes are on the crystal's structure and ground state.", "r²SCAN+rVV10 puts Cu's and Ag's filled d levels too high, so such a compound's gap is typically 0.6 to 1.1 eV too narrow, and can close."], "caution": "Some of these results are doubtful; see the notes after them.", "structure": {"cell": {"a": 25.008, "b": 6.076, "c": 14.309, "beta": 119.59}, "sites": [["K", "4a", 0, 0, 0], ["K", "8f", 0.1944, 0.4214, 0.1085], ["Ag", "4e", 0, 0.6918, 0.25], ["Ag", "8f", 0.1299, 0.1942, 0.2929], ["Ta", "8f", 0.1292, 0.3058, 0.7827], ["Se", "8f", 0.0462, 0.4678, 0.1487], ["Se", "8f", 0.0983, 0.0941, 0.8935], ["Se", "8f", 0.1603, 0.076, 0.6809], ["Se", "8f", 0.2174, 0.4812, 0.4016]], "relaxed_in": "r²SCAN+rVV10", "starting_structure": "a measured one from the Crystallography Open Database"}, "values": {"gap_slope_with_pressure_meV_per_GPa": -47.9, "gap_slope_with_log_volume_eV": 0.92, "least_direct_gap_slope_with_log_volume_eV": 0.92, "hydrostatic_bulk_modulus_GPa": 19.1}, "ground_state": {"method": "r²SCAN+rVV10", "program": "dft", "energy_above_hull_meV_per_atom": 0, "band_gap_eV": 2.11, "band_gap_with_spin_orbit_eV": 2.08, "magnetic_order": "none"}, "notes_on_the_results": {"notes": ["With 2% less and more volume (steps of 0.02 in ln V), and the shape and atoms relaxed, the pressure changes by +0.41 and −0.36 GPa, which is a bulk modulus of 19.1 GPa. Each 1% of volume changes a by 0.39%, b by 0.18% and c by 0.31%, and the angles too.", "The r²SCAN+rVV10 gap changes by −19 meV when squeezed and by +18 meV when stretched, so dE/d ln V is 0.92 eV and dE/dP is −47.9 meV per GPa.", "The gap stays direct, so the least direct gap has nearly the same slope.", "A slope of under 1 eV in the volume is within the method's error, so even its sign is unsure."]}, "run_times": {"this_property": ["r²SCAN+rVV10 relaxation in a fixed cell, 9 runs (32 atoms, 48 k-points): from 57 s (3 steps) to 1.9 min (5 steps) on 16 vCPUs, summing to 12 min.", "r²SCAN+rVV10 single point with band energies, 3 runs (32 atoms, bands at 30 k-points): from 32 s (12 k-points) to 37 s (16 k-points) on 16 vCPUs (Intel Xeon), summing to 1.7 min.", "Together these used 3.8 vCPU-hours."]}}